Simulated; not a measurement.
{"formula": "SiSe2", "space_group": "I-42d", "property": "point defect", "of": {"defect": "B on Si's site"}, "method": {"name": "r²SCAN+rVV10 supercell at one k-point, searched from several starting structures in PBEsol, corrected for its size, and set against HSE06's band edges", "program": "VASP 6.6.1, with our DFT code for the band edges and the permittivity, and pydefect 0.10.1 for the correction", "known_error": "Twenty-four acceptors' levels were 0.26 eV from measured ones on average, and mostly too deep, and localised holes were up to 0.8 eV too deep; formation energies were 0.5 eV off for Schottky and Frenkel pairs, nearly all in halides, and a like calculation of neutral oxygen vacancies was 0.8 eV off."}, "notes": ["Charges from +1 to −1 were calculated, in a supercell of 48 atoms whose images lie 11.6 Å apart. There, at one mean-value k-point, away from Γ, VASP relaxed nine defect structures with PBEsol, and then, with r²SCAN+rVV10, the best at each charge that the defect held. A relaxation stops, often at its first step in the second functional, once it is predicted to gain under 4 meV more in the first or 8 meV in the second, and that gain is counted. One that runs out of steps may have up to 50 meV left. The size correction (after Kumagai and Oba) uses a static permittivity of 7.8 to 8.6 by axis.", "The remaining notes are on the crystal's structure and ground state.", "The gap in r²SCAN+rVV10 is typically 20 to 30% too narrow, by our tests."], "caution": "Some of these results are doubtful; see the notes after them.", "values": {"host_band_gap_eV": 3.27, "stable_charges": [0, -1], "further_charges_may_be_stable": true, "transition_levels": [{"charges": "0/-1", "above_valence_band_eV": 0.86, "below_conduction_band_eV": 2.42, "kind": "hole localised at the defect"}], "formation_energy_with_fermi_level_at_valence_band_top_eV": {"0": 0.88, "-1": 1.74}, "formation_energy_with_fermi_level_in_mid_gap_eV": 0.11, "growth_for_these_energies": {"favours_the_defect": "most", "chemical_potentials_from_elements_at_0_K_eV": {"B": -0.44, "Si": -1.43}, "in_equilibrium_with": ["solid BSe₂ from the Materials Project"]}, "unpaired_electrons": {"0": 1, "-1": 0}, "capture_of_a_carrier": {"charge_before": 0, "captures": "electron", "zero_phonon_line_eV": 2.42, "relaxation_energy_eV": 0.5, "mean_phonon_energy_meV": 36, "huang_rhys_factor": 13.7, "classical_barrier_to_nonradiative_capture_eV": 1.84, "emission_peak_if_radiative_eV": 1.92, "emission_width_at_300_K_eV": 0.41}}, "structure": {"cell": {"a": 5.784, "c": 9.17}, "sites": [["Si", "4a", 0, 0, 0], ["Se", "8d", 0.2334, 0.25, 0.125]], "relaxed_in": "r²SCAN+rVV10", "starting_structure": "a calculated one from the Alexandria database"}, "ground_state": {"method": "r²SCAN+rVV10", "program": "our DFT code", "energy_above_hull_meV_per_atom": 0, "magnetic_order": "none"}, "notes_on_the_results": {"notes": ["Aligned by the mean electrostatic potential, HSE06's valence-band top lies 0.31 eV below r²SCAN+rVV10's, and its conduction-band bottom 0.22 eV above r²SCAN+rVV10's, whose gap is 2.74 eV with the supercell's settings. Unless it is said below, a deep level stays put while those edges move, so its depth changes by that edge's shift.", "At the level (0/−1) the hole is localised on a pair of Se that were 3.56 Å apart. Its energy is taken from the orbital that it empties, in the distorted cell with that orbital filled, since r²SCAN would spread it out, and moves with the valence-band top from r²SCAN to HSE06. It isn't known whether the defect can turn positive, since no starting structure put a second hole into the first one's distortion.", "At a charge of −1, it has 4 Se at 2.06 Å, where Si had 4 Se at 2.29 Å. At a charge of 0 the defect has the localised hole. It is shared by two Se, which close from 3.56 to 3.23 Å and hold 43% and 38% of its orbital.", "At a charge of 0 the defect can capture an electron from the conduction-band bottom, which frees 2.42 eV. The atoms then move, by 3.3 amu^½ Å in mass-weighted distance, and give 0.50 eV to phonons, so the emission peaks at 1.92 eV. Of that relaxation, 0.08 eV is the correction for the cell's size, mostly for the ions' polarisation beyond it. The motion and its forces are only those within the cell. By the forces that set off that motion, the phonons' mean energy is 36 meV, and so the Huang–Rhys factor is 14. That makes the band 0.32 eV wide at half its height in the cold, and 0.41 eV at 300 K. The two states' parabolas cross 1.8 eV up, which is the classical barrier to capture without light. Any error in HSE06's gap passes into these energies. Stiff modes rule the phonons' mean energy, so the Huang–Rhys factor is a lower bound. In our tests in GaN, this method's emission peaks were 0.15 to 0.9 eV too low.", "With the Fermi level less than 1.53 eV below the conduction-band bottom its energy is below zero, so it would form until it had pushed the Fermi level back.", "Only the nearest neighbours are listed, so longer bonds may be left out. HSE06 often makes so wide a gap too narrow, by a few tenths of an eV or, in the widest, by over 2 eV, so levels may lie further from one edge or both than is given, and one just inside the true gap may be missed. The edges' error also passes into the formation energies of charged states, and of those with a shallow or localised carrier.", "Another form of this crystal is 4 meV per atom lower, so this one may be unstable to a distortion that this supercell can't hold."]}, "run_times": {"this_property": ["Our DFT code, r²SCAN single point, 2 runs (6 atoms): 6 s (75 k-points) and 8 s (245 k-points) on 4 vCPUs (AMD EPYC).", "Our DFT code, r²SCAN single point with band energies, 3 runs (6 atoms, 75 k-points): from 7 s (bands at 17 k-points) to 12 s (bands at 60 k-points) on 4 vCPUs (AMD EPYC), summing to 27 s.", "Our DFT code, HSE06 single point with band energies (6 atoms, 75 k-points, bands at 4 k-points): 46 s on 16 vCPUs (Intel Xeon).", "Our DFT code, r²SCAN single point with band energies (6 atoms, 5×5×5 k-mesh, bands at 4 k-points): 12 s on 4 vCPUs (Intel Xeon).", "Our DFT code, r²SCAN DFPT Γ-point phonons, permittivity and Born charges with their ground state (6 atoms, 5×5×5 k-mesh, further k-points of its own for the field's response): 9 s on 16 vCPUs (AMD EPYC).", "pydefect, finite-size charge corrections, 14 runs: 2 to 3 s each on 4 vCPUs (AMD EPYC), summing to 34 s.", "Its runs, timed or not, include those on the perfect crystal, and any on an element, but not those behind its hull of competing phases."]}}